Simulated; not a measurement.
{"formula": "Ca5Bi3F", "space_group": "I4/mcm", "property": "point defect", "of": {"defect": "Te on Bi's site", "site": ["Bi", "8h", 0.3429, 0.8429, 0]}, "method": {"name": "r²SCAN+rVV10 supercell at one k-point, searched from several starting structures in PBEsol, corrected for its size, and set against HSE06's band edges", "program": "VASP 6.6.1, with our DFT code for the band edges and the permittivity, and pydefect 0.10.1 for the correction"}, "notes": ["Charges from +1 to −1 were calculated, in a supercell of 72 atoms whose images lie 12.2 Å apart. There, at one mean-value k-point, away from Γ, VASP relaxed eleven defect structures with PBEsol, and then, with r²SCAN+rVV10, the best at each charge that the defect held. A relaxation stops, often at its first step in the second functional, once it is predicted to gain under 4 meV more in the first or 8 meV in the second, and that gain is counted. One that runs out of steps may have up to 50 meV left. The size correction (after Kumagai and Oba) uses a static permittivity of 18 to 25 by axis, from our DFT code's perturbation theory with r²SCAN. That functional gives this crystal a direct gap of only 0.48 eV, so the permittivity is a rough one, from a coarse k-mesh that avoids the points of high symmetry. Of two sites it is on the one that is lowest at a charge of +1, by 0.48 eV in PBEsol. Its other charges were started only there, and on another site its levels may differ.", "Only the nearest neighbours are listed, so longer bonds may be left out.", "The remaining notes are on the crystal's structure and ground state.", "Without spin–orbit coupling, the gap in r²SCAN+rVV10 of a compound of Pb, Bi or Po can be far wider than the real one, as it is in PbTe and Bi₂Te₃.", "With spin–orbit coupling a gap in r²SCAN+rVV10 is usually too narrow, so it needn't be nearer the real one than the gap without."], "caution": "Some of these results are doubtful; see the notes after them.", "values": {"host_band_gap_eV": 0.42, "stable_charges": [1, 0], "transition_levels": [{"charges": "+1/0", "above_valence_band_eV": 0.42, "below_conduction_band_eV": 0.01, "kind": "shallow donor"}], "formation_energy_with_fermi_level_at_valence_band_top_eV": {"+1": -0.05, "0": 0.37}, "formation_energy_with_fermi_level_in_mid_gap_eV": 0.16, "growth_for_these_energies": {"favours_the_defect": "most", "chemical_potentials_from_elements_at_0_K_eV": {"Te": -3.35, "Bi": -1.96}, "in_equilibrium_with": ["solid CaF₂ from the Materials Project", "solid Ca₅Bi₃ from the Materials Project", "solid CaTe from the Materials Project"]}}, "structure": {"cell": {"a": 8.601, "c": 13.937}, "sites": [["Ca", "4c", 0, 0, 0], ["Ca", "16l", 0.1466, 0.6466, 0.1421], ["Bi", "4a", 0, 0, 0.25], ["Bi", "8h", 0.3429, 0.8429, 0], ["F", "4b", 0, 0.5, 0.25]], "relaxed_in": "r²SCAN+rVV10", "starting_structure": "a guess, made by putting other elements into another crystal's structure, and relaxing or resizing it with learned potentials"}, "ground_state": {"method": "r²SCAN+rVV10", "program": "our DFT code", "energy_above_hull_meV_per_atom": 0, "magnetic_order": "none"}, "notes_on_the_results": {"notes": ["Aligned by the mean electrostatic potential, HSE06's valence-band top lies 0.10 eV below r²SCAN+rVV10's, and its conduction-band bottom 0.09 eV below r²SCAN+rVV10's, whose gap is 0.41 eV with the supercell's settings. Spin–orbit coupling is left out, and may narrow that gap by up to about 1 eV. Unless it is said below, a deep level stays put while those edges move, so its depth changes by that edge's shift.", "The level (+1/0) is shallow: no deeper state of its electron was found by a search that began in PBEsol, and a hydrogen-like model with a calculated band mass of 0.18 free-electron masses binds it by under 0.01 eV.", "At a charge of +1, it has 8 Ca at 3.12 to 3.36 Å and 1 Bi at 3.79 Å, where Bi had 8 Ca at 3.10 to 3.28 Å and 1 Bi at 3.82 Å.", "At a charge of −1 the extra electrons spread widely from each of the search's usual starting structures that settled in PBEsol, whose conduction band lies too low. So four distorted starting structures were relaxed again at a k-point where that band lies 0.44 eV higher. None gave a settled structure with those electrons localised in the gap. A DX centre isn't ruled out.", "F₂ is taken as no richer than at 1000 K and 1 bar, and all else is at 0 K. With the Fermi level less than 0.05 eV above the valence-band top its energy is below zero, so it would form until it had pushed the Fermi level back."], "on_the_method": {"known_error": "Twenty donors' levels were 0.15 eV from measured ones on average, but the seven deeper than 0.1 eV were 0.4 off and the worst 1.4; formation energies were 0.5 eV off for Schottky and Frenkel pairs, nearly all in halides, and a like calculation of neutral oxygen vacancies was 0.8 eV off."}}, "run_times": {"this_property": ["Our DFT code, r²SCAN single point, 2 runs (18 atoms): 12 s (16 k-points) and 19 s (75 k-points) on 4 vCPUs (AMD EPYC).", "Our DFT code, r²SCAN single point with band energies (18 atoms, 75 k-points, bands at 49 k-points): 19 s on 16 vCPUs (AMD EPYC).", "Our DFT code, r²SCAN single point with band energies (18 atoms, 75 k-points, bands at 3 k-points): 18 s on 4 vCPUs (AMD EPYC).", "Our DFT code, HSE06 single point with band energies (18 atoms, 32 k-points, bands at 1 k-point): 2.6 min on 16 vCPUs (AMD EPYC).", "Our DFT code, r²SCAN single point with band energies (18 atoms, 75 k-points, bands at 4 k-points): 16 s on 4 vCPUs (AMD EPYC).", "Our DFT code, r²SCAN DFPT permittivity and Born charges with their ground state (18 atoms, 16 k-points): 2.9 min on 16 vCPUs (AMD EPYC).", "Our DFT code, r²SCAN DFPT Γ-point phonons with their ground state (18 atoms, 16 k-points): 18 min on 16 vCPUs (AMD EPYC).", "pydefect, finite-size charge corrections, 10 runs: 2 to 3 s each on 4 vCPUs, summing to 25 s.", "Its runs, timed or not, include those on the perfect crystal, and any on an element, but not those behind its hull of competing phases."]}}